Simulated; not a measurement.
{"property": "how strain changes a hop's barrier", "host": "zinc-blende ZnTe", "formula": "ZnTe", "defect": "an interstitial Be", "symbol": "Be_i", "method": "Plane-wave PAW DFT, in a supercell of 256 sites with one k-point away from Γ, Gaussian smearing of 0.01 eV and no symmetry, at 0 K and without vibrations, dispersion or spin–orbit coupling. The starts are the lowest form and the highest saddle of the lowest path for long-range travel that a search with elastic bands had found in r²SCAN, without strain and with an older build. r²SCAN relaxed the atoms to 0.005 eV/Å without strain, and to 0.01 at each strain of the series. The saddle, to twice those forces, came from a minimum-mode search that tested its curvature and order once but not its ends, and was mostly followed by relaxations across that mode and our own Newton steps along it. HSE06 and PBEsol each moved the atoms again, without strain. Each method has its own lattice and elastic constants, and its cutoff's middle is 450 eV in r²SCAN, 390 eV in HSE06 and 390 eV in PBEsol. Each relaxed cell was searched for lower electronic states. A strained one starts from the unstrained structure and magnetic order, so another form may come lower under strain. Dipoles come from the stress less the perfect supercell's, averaged over the defect's own symmetry. Charged formation energies have Kumagai and Oba's correction, with r²SCAN's static permittivity and its slope in the strain. Their dipoles take the band edge's own slope, in place of the program's estimated offset. A barrier is a plain difference of energies.", "known_error": "This kind missed its check against measurements. The main methods missed five measured migration volumes, all small, by 93% of their mean size on average. Only one was in a host with a gap, germanium, where r²SCAN has the right sign but over twice the size. No saddle's anisotropy was checked. A migration volume can depend on the supercell's size, mostly in oxides and Ge. In r²SCAN a larger supercell changed 13 of 77 migration volumes by over 10% and 0.5 Å³, with a median of 19% among those. Ten of them were among the 32 in oxides, and two among the five in Ge.", "definitions": "Strain and stress are positive in tension. The conventional cell's a lies along x and its b in the plane of x and y, and tensors are listed as xx, yy, zz, yz, xz and xy. The elastic dipole is minus the formation energy's slope in the strain, with the atoms' chemical potentials fixed. The relaxation volume is that energy's slope in the pressure, where 1 Å³ is 6.24 meV/GPa. It's the crystal's change of volume at a fixed number of sites. An atom's listed neighbours are only its nearest, and may leave out bonds that are over about a tenth longer. A charged defect's values depend on where its electrons go, and have the Fermi level tied to the valence band's top unless they name the conduction band. Where a strain splits either edge, dipoles and slopes take its mean. The barrier is the saddle's energy over the lowest form's, which needn't lie beside it, and leaves out the defect's formation. The migration dipole is the saddle's less the mean over the lowest form's orientations, and a positive migration volume means that pressure raises the barrier. Under biaxial strain the crystal is a film on the named plane with a free face, and under uniaxial stress a bar along the named direction with free sides, both by linear elasticity. Slopes are for the printed orientation under each equivalent plane or direction. The series takes at each sign the one that lowers the energy most, as if the defect could turn, and does so for the form and the saddle separately, so it gives the easiest copy of this hop, which needn't be enough for long-range travel. The barrier's slopes hold only while a strain splits the lowest form's orientations by less than kT.", "notes": ["In its lowest form the added Be has taken a site of Zn, and the atom between the sites is the Zn that it ousted.", "Another form lay within 0.15 eV of the lowest, and could fall below it under strain.", "This charge needn't be the stable one at a given Fermi level."], "host_crystal": {"space_group": "F-43m", "a_b_c_Å": {"r²SCAN": [6.114, 6.114, 6.114], "HSE06": [6.146, 6.146, 6.146], "PBEsol": [6.066, 6.066, 6.066]}, "volume_per_atom_Å3": {"r²SCAN": 28.57, "HSE06": 29.02, "PBEsol": 27.9}, "bulk_modulus_GPa": {"r²SCAN": 50, "HSE06": 48, "PBEsol": 50}, "elastic_constants_in_r²SCAN_GPa": {"C11": 72, "C12": 39, "C44": 34}, "band_gap_eV": {"r²SCAN": 1.8, "HSE06": 2.16, "PBEsol": 1.24}, "gap_under_pressure_meV_per_GPa": {"r²SCAN": 101.0, "HSE06": 109.3, "PBEsol": 94.1}}, "lowest_form": {"charge": 2, "net_spin_μB": 0, "structure_in_r²SCAN": {"point_group_within_0.04_Å": "mm2", "in_words": "One Be has 4 Te at 2.46 to 2.56 Å, and lies on a site of Zn, which in the perfect crystal has 4 neighbours at a mean 2.65 Å. One Zn lies between the sites, with 4 Te at 2.66 to 2.68 Å, 5 Zn at 3.14 to 3.15 Å and 1 Be at 3.18 Å.", "nearest_atoms_Å": ["Be -1.59 0.00 0.00", "Zn 1.59 0.00 0.00", "Te -2.97 -1.45 -1.45", "Te -2.97 1.45 1.45", "Te -0.10 1.47 -1.47", "Te -0.10 -1.47 1.47", "Te 3.10 -1.55 -1.55", "Te 3.10 1.55 1.55", "Zn 4.73 0.00 0.00", "Zn 1.51 -3.15 0.00", "Zn 1.51 3.15 0.00", "Zn 1.51 0.00 3.15", "Zn 1.51 0.00 -3.15"]}, "Bader_charges_and_volumes_in_r²SCAN": "Be +1.56 e and 3.3 Å³; Zn +0.63 e and 15.0 Å³; the perfect host's Te -0.61 e and 40.1 Å³; the perfect host's Zn +0.61 e and 17.0 Å³", "elastic_dipole_eV": {"r²SCAN": [5.1, 5.5, 5.5, -0.5, 0.0, 0.0], "HSE06": [4.6, 5.1, 5.1, -0.6, 0.0, 0.0], "PBEsol": [4.6, 4.9, 4.9, -0.4, 0.0, 0.0]}, "relaxation_volume_Å3": {"r²SCAN": 17.2, "HSE06": 16.6, "PBEsol": 15.2}, "relaxation_volume_with_the_Fermi_level_at_the_conduction_band_Å3": {"r²SCAN": 49.6, "HSE06": 51.6, "PBEsol": 45.4}}, "saddle": {"charge": 2, "net_spin_μB": 0, "structure_in_r²SCAN": {"point_group_within_0.04_Å": "m", "in_words": "One Be lies between the sites, with 1 Zn at 2.33 Å and 2 Te at 2.42 Å. The host's other largest moves are Zn by 0.48 Å and Te by 0.31 Å.", "nearest_atoms_Å": ["Be 0.00 0.00 0.00", "Zn -1.08 1.76 1.08", "Te 0.63 -0.11 2.33", "Te -2.33 -0.11 -0.63", "Te -2.56 3.11 2.56"]}, "Bader_charges_and_volumes_in_r²SCAN": "Be +1.51 e and 4.4 Å³", "elastic_dipole_eV": {"r²SCAN": [6.8, 5.6, 6.8, 0.9, -1.7, -0.9], "HSE06": [6.6, 5.4, 6.6, 1.0, -1.6, -1.0], "PBEsol": [5.8, 4.3, 5.8, 0.6, -1.4, -0.6]}, "relaxation_volume_Å3": {"r²SCAN": 20.5, "HSE06": 20.8, "PBEsol": 16.9}, "relaxation_volume_with_the_Fermi_level_at_the_conduction_band_Å3": {"r²SCAN": 52.8, "HSE06": 55.9, "PBEsol": 47.1}}, "hop": {"largest_moves_between_its_ends": "Be by (0.9, 2.1, -0.9) Å", "barrier_eV": {"r²SCAN": 0.75, "HSE06": 0.83, "PBEsol": 0.68}, "migration_dipole_eV": {"r²SCAN": [1.4, 0.2, 1.4, 0.9, -1.7, -0.9], "HSE06": [1.6, 0.5, 1.6, 1.0, -1.6, -1.0], "PBEsol": [1.0, -0.5, 1.0, 0.6, -1.4, -0.6]}, "migration_volume_Å3": {"r²SCAN": 3.2, "HSE06": 4.2, "PBEsol": 1.7}, "slopes_of_the_barrier": {"meV_per_%_of_biaxial_strain": {"(0 0 1), (1 0 0)": {"r²SCAN": -1, "HSE06": -4, "PBEsol": 6}, "(0 1 0)": {"r²SCAN": -26, "HSE06": -27, "PBEsol": -27}}, "meV_per_%_of_strain_under_uniaxial_stress": {"[1 1 0], [0 1 -1]": {"r²SCAN": 9, "HSE06": 8, "PBEsol": 9}, "[1 -1 0], [0 1 1]": {"r²SCAN": -10, "HSE06": -11, "PBEsol": -3}, "[1 0 -1]": {"r²SCAN": -30, "HSE06": -30, "PBEsol": -28}, "[1 0 1]": {"r²SCAN": 4, "HSE06": 3, "PBEsol": 1}}}, "classical_rates_with_an_assumed_prefactor_of_1e13_per_s": {"at_400_°C": {"log10_of_hops_per_s": {"r²SCAN": 7.4, "HSE06": 6.8, "PBEsol": 7.9}, "factor_at_1_GPa_of_pressure": {"r²SCAN": 0.71, "HSE06": 0.64, "PBEsol": 0.83}, "range_of_the_methods_in_decades": 1.1}}}, "agreement_of_the_methods": "Each of the defect's volumes and slopes has 3 methods. Of the 9 that aren't close to zero, they agree on every sign, and their range is a median 12% of the largest size.", "series_in_r²SCAN": {"hydrostatic_pressure": {"volume_change_%": [-1.5, 0.0, 1.5], "pressure_GPa": [0.77, 0.0, -0.72], "lowest_form": {"mean_distance_from_Be_to_its_4_nearest_Te_Å": [2.498, 2.511, 2.524]}, "saddle": {"mean_distance_from_Be_to_its_1_nearest_Zn_Å": [2.336, 2.33, 2.325]}, "barrier_eV": [0.764, 0.749, 0.734]}, "biaxial_strain_on_(0 0 1)_unless_another_is_named": {"strain_%": [-2.0, -1.0, 0.0, 1.0, 2.0], "stress_GPa": [-1.47, -0.71, 0.0, 0.66, 1.27], "volume_change_per_unit_strain": 0.91, "lowest_form": {"plane": ["(0 0 1)", "(0 0 1)", null, "(1 0 0)", "(1 0 0)"], "mean_distance_from_Be_to_its_4_nearest_Te_Å": [2.495, 2.503, 2.511, 2.518, 2.526]}, "saddle": {"plane": ["(0 0 1)", "(0 0 1)", null, "(0 1 0)", "(0 1 0)"], "mean_distance_from_Be_to_its_1_nearest_Zn_Å": [2.34, 2.339, 2.33, 2.334, 2.337]}, "barrier_eV": [0.74, 0.749, 0.749, 0.725, 0.695]}, "uniaxial_stress_along_[1 1 0]_unless_another_is_named": {"strain_%": [-1.0, 0.0, 1.0], "stress_GPa": [-0.69, 0.0, 0.66], "volume_change_per_unit_strain": 0.45, "lowest_form": {"direction": ["[0 1 1]", null, "[0 1 -1]"], "mean_distance_from_Be_to_its_4_nearest_Te_Å": [2.507, 2.511, 2.514]}, "saddle": {"direction": ["[1 1 0]", null, "[1 0 -1]"], "mean_distance_from_Be_to_its_1_nearest_Zn_Å": [2.339, 2.33, 2.33]}, "barrier_eV": [0.743, 0.749, 0.726]}}, "run_times": ["r²SCAN relaxation and search for lower states of the perfect supercell, in the DFT code (256 atoms): 494 s on 32 vCPUs (AMD EPYC).", "r²SCAN relaxation and search for lower states, in the DFT code (257 atoms): 775 s on 32 vCPUs (AMD EPYC 9755).", "r²SCAN relaxations and searches for lower states under strain of the perfect supercell, in the DFT code, 8 runs (256 atoms): 1,006 to 2,238 s each on 32 vCPUs (AMD EPYC 9755, Intel Xeon 6975P-C).", "r²SCAN relaxations and searches for lower states under strain, in the DFT code (257 atoms): 5,871 s on 32 vCPUs (AMD EPYC 9755).", "r²SCAN saddle search and search for lower states, in the DFT code (257 atoms): 2,874 s on 32 vCPUs (Intel Xeon 6975P-C).", "r²SCAN saddle searches and searches for lower states under strain, in the DFT code (257 atoms): 6,057 s on 32 vCPUs (AMD EPYC 9755).", "HSE06 relaxation and search for lower states of the perfect supercell, in the DFT code (256 atoms): 110 s on one H100.", "HSE06 relaxation and search for lower states, in the DFT code (257 atoms): 123 s on one H100.", "HSE06 saddle search and search for lower states, in the DFT code (257 atoms): 138 s on one H100.", "PBEsol relaxation and search for lower states of the perfect supercell, in the DFT code (256 atoms): 418 s on 32 vCPUs (AMD EPYC 9755).", "PBEsol relaxation and search for lower states, in the DFT code (257 atoms): 445 s on 32 vCPUs (Intel Xeon 6975P-C).", "PBEsol saddle search and search for lower states, in the DFT code (257 atoms): 458 s on 32 vCPUs (AMD EPYC 9755)."]}